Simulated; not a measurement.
{"formula": "Rb2AgNp3S8", "space_group": "P1", "property": "relaxed structure and formation energy", "method": {"name": "r²SCAN+rVV10", "program": "dft", "known_error": "On compounds of Pa to Cm in our tests, with or without rVV10, it missed over 50 measured formation enthalpies by 0.07 to 0.08 eV per atom and 147 volumes by 2.2% on average."}, "notes": ["The hull is built from a list of measured and predicted phases of these elements, in the same method. Most of those were relaxed by a learned potential and then loosely by DFT, which in a few left the potential's cell as it was.", "In our tests the cohesive energies of 22 transition metals missed by 0.4 eV per atom on average, and a compound carries its elements' errors in proportion.", "In our tests the cohesive energies of Th to Cm missed by up to 1 eV per atom.", "A label such as Rb1 counts that element's sites, in the structure's order.", "The formation energy is relative to bcc Rb, fcc Ag, α-Np and orthorhombic S₈.", "Our list of phases has no other structure of this formula, so none was compared.", "A partly filled 5f shell has several states in r²SCAN, and a calculation can end in one that is up to 0.1 eV per atom above the lowest, with another gap and another ranking of the magnetic orders. An order of the 5f electrons can distort a crystal far more here than it really does: in our tests it strained a cubic one by 3.5%.", "The moments on neptunium are the spins alone, without the orbital moment, which opposes the spin and is usually as large or larger. The real moments on neptunium, and their order, may be quite different, or they may vanish.", "Neptunium has no stable isotope, so this crystal is radioactive.", "r²SCAN+rVV10 can choose the wrong magnetic order, or give one to a crystal that really has none."], "caution": "Some of these results are doubtful; see the notes after them.", "values": {"formation_energy_eV_per_atom": -1.486, "energy_above_hull_meV_per_atom": 113, "cohesive_energy_eV_per_atom": 4.64, "band_gap_eV": 0.39, "gap_is_direct": false, "least_direct_gap_eV": 0.49, "density_g_per_cm3": 4.9, "volume_Å3_per_atom": 30.18, "magnetic_order": "ferromagnetic", "kind_of_order_is_decided_in_this_method": false, "net_moment_μB_per_formula_unit": 8.0, "dimensions_of_bonding": 3, "is_polar": true, "nearest_neighbours_Å": {"Ag–S": 2.58, "Np–S": 2.59, "Rb–S": 3.25}, "neighbours": {"Rb1": "6 S at 3.33 to 3.49 Å [distorted RbS₆ trigonal prism]", "Rb2": "6 S at 3.25 to 3.38 Å [distorted RbS₆ trigonal prism]", "Ag": "6 S (5 at 2.58 to 2.97 and 1 at 3.35 Å) [AgS₆ octahedron, uneven bonds, angles 70 to 106°]", "Np1": "6 S at 2.59 to 2.71 Å [NpS₆ octahedron, angles 85 to 95°]", "Np2 and Np3": "6 S at 2.67 to 2.76 Å [NpS₆ octahedron, angles 83 to 98°]", "S1, S4, S5 and S8": "2 Np at 2.62 to 2.69 Å, 1 Ag at 2.68 to 2.97 Å and 2 Rb at 3.25 to 3.49 Å", "S2": "2 Np at 2.59 and 2.67 Å (98° apart), 2 Rb at 3.30 and 3.42 Å and 1 Ag at 3.35 Å", "S3": "3 Np (1 at 2.71, 1 at 2.74 and 1 at 2.76 Å) and 2 Rb at 3.35 and 3.43 Å", "S6": "3 Np (1 at 2.68, 1 at 2.70 and 1 at 2.71 Å)", "S7": "1 Ag at 2.58 Å and 2 Np at 2.60 and 2.67 Å"}, "shortest_distances_of_other_pairs_Å": {"Ag–Np": 3.57, "Np–Np": 3.9, "Rb–Np": 3.94}, "lowest_mixture_of_other_formulas": [{"formula": "RbAgNpS3", "space_group": "Cmcm", "share_of_atoms": 0.429, "formation_energy_eV_per_atom": -1.44, "structure_is_by_analogy": true}, {"formula": "RbNp2S6", "space_group": "Immm", "share_of_atoms": 0.321, "formation_energy_eV_per_atom": -1.56, "structure_is_from": "OQMD"}, {"formula": "Np3S5", "space_group": "Pnma", "share_of_atoms": 0.143, "formation_energy_eV_per_atom": -2.07, "structure_is_from": "the Materials Project"}, {"formula": "Rb2NpS3", "space_group": "C2/m", "share_of_atoms": 0.107, "formation_energy_eV_per_atom": -1.73, "structure_is_from": "Alexandria"}], "energy_above_that_mixture_meV_per_atom": 113}, "structure": {"cell": {"a": 7.861, "b": 7.936, "c": 8.073, "alpha": 103.75, "beta": 90.95, "gamma": 119.02}, "sites": [["Rb", "1a", 0, 0, 0], ["Rb", "1a", 0.3342, 0.676, 0.0106], ["Ag", "1a", 0.8656, 0.765, 0.486], ["Np", "1a", 0.4199, 0.3341, 0.5107], ["Np", "1a", 0.4215, 0.8402, 0.5198], ["Np", "1a", 0.916, 0.3343, 0.5088], ["S", "1a", 0.1125, 0.7229, 0.6893], ["S", "1a", 0.1375, 0.2549, 0.6945], ["S", "1a", 0.2217, 0.4442, 0.3233], ["S", "1a", 0.2314, 0.9548, 0.3346], ["S", "1a", 0.5992, 0.712, 0.7018], ["S", "1a", 0.6196, 0.2326, 0.7007], ["S", "1a", 0.685, 0.3915, 0.3092], ["S", "1a", 0.7195, 0.9429, 0.3342]], "relaxed_in": "r²SCAN+rVV10", "before_relaxation": {"source": "a calculated one from the Alexandria database", "space_group": "R3m", "cell": {"a": 7.981, "c": 24.478}, "sites": [["Rb", "3a", 0, 0, 0], ["Rb", "3a", 0, 0, 0.3559], ["Ag", "3a", 0, 0, 0.5262], ["Np", "9b", 0.1661, 0.8339, 0.8323], ["S", "3a", 0, 0, 0.2231], ["S", "3a", 0, 0, 0.7749], ["S", "9b", 0.1534, 0.8466, 0.1076], ["S", "9b", 0.1787, 0.8213, 0.5589]]}}, "notes_on_the_results": {"notes": ["DFT reaches this structure both by itself and after a learned potential has taken the relaxation's first steps. No distortion of lower symmetry was looked for, except any that an order of spins or orbitals brings, so the crystal may be unstable against one.", "The crystal's relaxation began in space group R3m with 14 atoms in the primitive cell, and didn't keep that symmetry.", "Through its 6 S, Ag shares edges with 6 Np. Through its 6 S, each Np shares edges with 2 Ag and 4 Np. That count leaves out Rb.", "The magnetic order is undecided, since an order that lay near or below parallel spins in rougher runs has no final run on this structure.", "The band gap is indirect, from the zone-boundary point k = (0.5, −0.5, 0.5) to the zone-boundary point k = (0.5, 0, −0.5). Both edges of the gap belong to the majority spin. The least direct gap within one spin lies at the zone-boundary point k = (0.5, −0.5, 0.5). r²SCAN puts the filled 5f levels of neptunium too high and the empty ones too low, so the real gap may be much wider than r²SCAN's. Here k is in the reciprocal axes of the conventional cell.", "Its bands and formation energy have no values with spin–orbit coupling, since the further runs for that didn't find the crystal's gap again, even without the coupling. In r²SCAN+rVV10 their gaps are 0.39 eV with it and none without it, on their own k-mesh."]}, "run_times": {"relaxation_and_ground_state": ["The learned potential PET-OMat, first guess at the structure, which DFT may not use (14 atoms): 7 s on 4 vCPUs (AMD EPYC).", "r²SCAN+rVV10 single point, 3 runs (14 atoms): from 2.2 min (108 k-points, light settings) to 9.2 min (25 k-points, spin-polarised) on 4 vCPUs (Intel Xeon), summing to 18 min.", "r²SCAN+rVV10 single point, 22 runs (spin-polarised): from 53 s (14 atoms, 128 k-points, light settings) to 47 min (28 atoms, 54 k-points, light settings) on 16 vCPUs, summing to 3.5 h.", "r²SCAN+rVV10 single point, 3 runs (28 atoms, 100 k-points, spin-polarised): 56 to 63 min each on 32 vCPUs (Intel Xeon), summing to 3.0 h.", "r²SCAN+rVV10 relaxation, 5 runs (spin-polarised): from 7.9 min (14 atoms, 50 k-points, 7 steps) to 29 min (14 atoms, 245 k-points, 7 steps) on 16 vCPUs (Intel Xeon), summing to 70 min.", "r²SCAN+rVV10 relaxation, 5 runs (spin-polarised): from 22 min (28 atoms, 24 k-points, 2 steps) to 2.8 h (28 atoms, 48 k-points, 28 steps) on 32 vCPUs (Intel Xeon), summing to 6.9 h.", "r²SCAN+rVV10 relaxation, with its SCF unconverged, 5 runs (spin-polarised): from 5.8 min (28 atoms, 24 k-points) to 42 min (28 atoms, 100 k-points) on 16 vCPUs, summing to 90 min.", "r²SCAN+rVV10 single point, with its SCF unconverged, 3 runs (28 atoms, 100 k-points, spin-polarised): 31 to 50 min each on 16 vCPUs (Intel Xeon), summing to 2.1 h.", "r²SCAN+rVV10 single point with band energies, 4 runs (14 atoms, spin-polarised): from 11 min (36 k-points, bands at 15 k-points) to 26 min (120 k-points, bands at 206 k-points) on 16 vCPUs (Intel Xeon), summing to 83 min.", "r²SCAN+rVV10+SOC single point with band energies, 2 runs (14 atoms, 36 k-points): 72 min (bands at 15 k-points) and 2.2 h (with a search for the band edges over many further k-points) on 16 vCPUs (Intel Xeon).", "Together these used 526 vCPU-hours."]}}